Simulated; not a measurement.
{"formula": "TiAu4Zn", "space_group": "C2/m", "property": "plasma frequency and Fermi velocity", "method": {"name": "r²SCAN", "program": "The DFT code and BoltzTraP2 26.3.1", "known_error": "In our tests on 28 metals, its plasma frequencies missed the measured ones by 13% in the median and were mostly too high, most of all in the magnets Fe and FeSn, at 1.7 and 2.6 times the measured."}, "notes": ["BoltzTraP2 interpolated the bands from 573 irreducible k-points. The sums over the Fermi surface are at 300 K, without spin–orbit coupling. The plasma frequency is Drude's, unscreened. All electrons are taken to have one mean free path λ, which isn't calculated. Correlations that make electrons heavier are left out."], "values": {"plasma_frequency_eV": 4.12, "rms_fermi_velocity_1e5_m_per_s": 5.62, "resistivity_times_mean_free_path_1e-16_ohm_m2": 17.4, "lowest_plasma_frequency_eV": 3.16, "highest_plasma_frequency_eV": 4.7, "resistivity_times_mean_free_path_along_best_axis_1e-16_ohm_m2": 12.6, "resistivity_times_mean_free_path_along_worst_axis_1e-16_ohm_m2": 28.5}, "structure": {"cell": {"a": 9.234, "b": 3.455, "c": 6.645, "beta": 109.61}, "sites": [["Ti", "2a", 0, 0, 0], ["Au", "4i", 0.3336, 0, 0.1668], ["Au", "4i", 0.3461, 0, 0.6679], ["Zn", "2c", 0, 0, 0.5]], "relaxed_in": "r²SCAN", "starting_structure": "a calculated one from the Alexandria database"}, "ground_state": {"method": "r²SCAN", "program": "dft", "energy_above_hull_meV_per_atom": 13, "magnetic_order": "none"}, "notes_on_the_results": {"notes": ["The plasma frequency is 4.70 eV at 2° from c, 4.34 along b and 3.16 at 2° from the normal to the bc plane, with a root mean square of 4.12. On their own k-mesh, these sums have 0.34 states per eV and atom at the Fermi level.", "The resistivity times λ is 12.6 × 10⁻¹⁶ Ω m² at 3° from c, 17.1 along b and 28.5 at 3° from the normal to the bc plane, with a harmonic mean of 17.4."]}, "run_times": {"this_property": ["r²SCAN single point with band energies, 3 runs (6 atoms, 480 k-points): from 7 s (bands at 224 k-points) to 12 s (bands at 573 k-points) on 16 vCPUs (AMD EPYC), summing to 29 s.", "BoltzTraP2, band interpolation and Boltzmann transport, 2 runs (6 atoms, 3 bands): 10 s (224 irreducible k-points) and 10 s (573 irreducible k-points) on 4 vCPUs (AMD EPYC).", "Together these used 9.1 vCPU-minutes."]}}